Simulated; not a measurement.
{"formula": "ScMoO4", "space_group": "Pbcn", "property": "electric field gradients and quadrupole couplings", "method": {"name": "r²SCAN+U (U = 2.7 eV on Mo)", "program": "dft", "known_error": "In our tests on 74 crystals, none a known magnet or with a U, 83 quadrupole couplings lay typically 10% from the measured ones, but small ones can be far off, and in four salts with nearly degenerate d orbitals Fe's Mössbauer splittings were mostly 1.6 to 3 times too large."}, "notes": ["The gradients are for atoms at rest. Vzz is the tensor's principal value of largest size. A coupling is the size of eQVzz/h, for the isotope's tabulated quadrupole moment Q (Stone, IAEA, INDC(NDS)-0833, 2021). A site's number counts its element's sites in the structure's order.", "The gradients are those of the magnetic state, whose order, uneven filling of the orbitals or slight distortion can give a site a gradient or an asymmetry that the structure's symmetry forbids. Where it makes a site's atoms differ, the largest is given. An NQR line leaves out the hyperfine field of that order, which would split it.", "The remaining notes are on the crystal's structure and ground state.", "The gap in r²SCAN+U may be too narrow, but a U on Mo or W can also open a gap in a crystal that is really a metal.", "r²SCAN+U can choose the wrong magnetic order, or give one to a crystal that really has none.", "A U can give moments to a compound with one d electron that really has none, as it does the metal SrVO₃, and VO₂, whose ions really pair."], "caution": "The crystal's structure or ground state is in some doubt; see the notes after the results.", "structure": {"cell": {"a": 4.747, "b": 5.75, "c": 10.144}, "sites": [["Sc", "4a", 0, 0, 0], ["Mo", "4c", 0, 0.3385, 0.25], ["O", "8d", 0.2041, 0.281, 0.0925], ["O", "8d", 0.2389, 0.0553, 0.3263]], "relaxed_in": "r²SCAN+U (U = 2.7 eV on Mo)", "starting_structure": "a calculated one from the Alexandria database"}, "values": {"sites": {"Sc": {"Vzz_1e21_V_per_m2": 3.16, "asymmetry": 0.63, "Vzz_axis": "at 57° to its shortest bond (to O)", "isotope": "45Sc", "quadrupole_coupling_size_MHz": 16.8, "highest_NQR_line_MHz": 3.46}, "Mo": {"Vzz_1e21_V_per_m2": -8.56, "asymmetry": 0.4, "isotope": "95Mo", "quadrupole_coupling_size_MHz": 4.55, "highest_NQR_line_MHz": 1.33}, "O1": {"Vzz_1e21_V_per_m2": 3.01, "asymmetry": 0.8, "isotope": "17O", "quadrupole_coupling_size_MHz": 1.86, "highest_NQR_line_MHz": 0.51}, "O2": {"Vzz_1e21_V_per_m2": 4.43, "asymmetry": 0.63, "isotope": "17O", "quadrupole_coupling_size_MHz": 2.75, "highest_NQR_line_MHz": 0.772}}}, "ground_state": {"method": "r²SCAN+U", "program": "dft", "energy_above_hull_meV_per_atom": 37, "magnetic_order": "antiferromagnetic"}, "notes_on_the_results": {"notes": ["The remaining notes are on the crystal's structure and ground state.", "The electrons with a U may settle in several states, and this is the lowest that a search found in this cell."]}, "run_times": {"this_property": ["r²SCAN+U single point with electric field gradients (24 atoms, 144 k-points, spin-polarised): 48 s on 16 vCPUs (AMD EPYC)."]}}